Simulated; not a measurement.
{"formula": "Ca3Mo2O7", "space_group": "Cc", "property": "surface energy and band edges", "of": {"face": "(0 0 1)", "terminations": ["1.5 O (out of 2 O), with Ca at 0.85 Å beneath it as cut", "0.5 O (out of 2 O), with O at 0.46 Å, O at 0.55 Å, 2 Ca at 1.34 Å, O at 1.49 Å, 2 Mo at 1.65 Å, 2 O at 1.85 Å, Ca at 1.97 Å, 2 O at 2.82 Å and O at 3.31 Å beneath it as cut"]}, "method": {"name": "r²SCAN+U (U = 2.7 eV on Mo) on a slab", "program": "dft", "known_error": "We haven't tested such a face's values against measurement."}, "notes": ["Those differ slightly, which adds to the error of any difference between the runs, and can by itself fail a check.", "The slab was started in the crystal's magnetic order, and no other was tried at the face.", "The moments are sizes, for each element's outermost atoms, however deep those lie. Each is within a sphere whose radius is about 0.4 of its atom's shortest bond, so a change in that bond at the face changes the value by that alone.", "The cut shares one plane's atoms unevenly between the two sides, and a face that ends in a whole plane can have very different values.", "The cut breaks 14.0 Ca–O (2.31 to 2.75 Å) and 7.5 Mo–O (2.00 to 2.12 Å) bonds per nm², for the two new faces together.", "The slab's two sides differ, so its energy and stress are their means, and any pair of numbers is in the order of the terminations.", "The slab is bare and stoichiometric. A learned potential (PET-OMat) chose its cut and starting positions, from which r²SCAN+U relaxed it, with its middle held. A reconstruction may have been missed.", "The remaining notes are on the crystal's structure and ground state.", "The gap in r²SCAN+U may be too narrow, but a U on Mo or W can also open a gap in a crystal that is really a metal.", "r²SCAN+U can choose the wrong magnetic order, or give one to a crystal that really has none.", "With a U, an order of the d orbitals can distort a crystal far more than it really does."], "caution": "Some of these results are doubtful; see the notes after them.", "values": {"mean_surface_energy_J_per_m2": 1.28, "ionisation_energy_eV": null, "electron_affinity_eV": null, "mean_tensile_surface_stress_averaged_over_directions_N_per_m": -0.4, "outer_atoms_move_out_from_slab_middle_A": [{"O": -0.17}, {"O": -0.25}], "moment_within_spheres_of_topmost_atoms_μB": [{"Mo": {"least": 0.83, "greatest": 1.29}}, {"Mo": {"least": 0.43, "greatest": 0.91}}], "their_moment_within_spheres_in_the_crystal_μB": [{"Mo": 1.05}, {"Mo": 1.05}]}, "structure": {"cell": {"a": 19.339, "b": 5.528, "c": 5.706, "beta": 90.16}, "sites": [["Ca", "4a", 0, 0.2342, 0], ["Ca", "4a", 0.1889, 0.2415, 0.8916], ["Ca", "4a", 0.3114, 0.2576, 0.3885], ["Mo", "4a", 0.1005, 0.2522, 0.4461], ["Mo", "4a", 0.3992, 0.2481, 0.9427], ["O", "4a", 0.0812, 0.0447, 0.7514], ["O", "4a", 0.1186, 0.4552, 0.1451], ["O", "4a", 0.1999, 0.164, 0.4788], ["O", "4a", 0.3001, 0.3379, 0.9808], ["O", "4a", 0.38, 0.0535, 0.6549], ["O", "4a", 0.4205, 0.4451, 0.2356], ["O", "4a", 0.4997, 0.1581, 0.9169]], "relaxed_in": "r²SCAN+U (U = 2.7 eV on Mo)", "starting_structure": "a calculated one from the Materials Project", "slab": {"atoms": 144, "thickness_A": 17.1, "surface_cell": {"a": 10.06, "b": 11.06, "gamma": 74.0}}}, "ground_state": {"method": "r²SCAN+U", "program": "dft", "energy_above_hull_meV_per_atom": 10, "magnetic_order": "antiferromagnetic"}, "notes_on_the_results": {"notes": ["Once relaxed, the slab seems to have an electric field inside, which tilts its levels from one face to the other. So its levels are unreliable, and aren't given as values.", "In the slab's middle, the orbitals that have a U started from the crystal's own filling. Near its faces they went on from a thinner slab's, which had started from that too. The free atoms were slightly shaken. Some or all of the outer Mo ions ended in another filling than the crystal's. The outer ions' other fillings weren't searched, and one may lie lower.", "Another cut of this face, which the learned potential puts about as low or lower, wasn't calculated to the end or failed a check.", "The remaining notes are on the crystal's structure and ground state.", "The crystal's relaxation began in space group Cmc2_1 with 24 atoms in the primitive cell, and didn't keep that symmetry."]}, "run_times": {"this_property": ["The learned potential PET-OMat, first guess at the structure, which DFT may not use (24 atoms): 16 s on 4 vCPUs (AMD EPYC).", "The learned potential PET-OMat, screening and relaxations of candidate slabs, 4 runs: from 3.0 min (at most 200 atoms, 1 face) to 6.5 min (at most 96 atoms, 15 faces) on 16 vCPUs, summing to 17 min.", "r²SCAN+U single point, 17 runs (spin-polarised): from 23 s (24 atoms, 40 k-points) to 6.3 min (144 atoms, 9 k-points, cell with vacuum) on 16 vCPUs (AMD EPYC), summing to 31 min.", "r²SCAN+U single point, 3 runs (spin-polarised): from 8.4 min (48 atoms, 360 k-points) to 70 min (144 atoms, 30 k-points, cell with vacuum) on 32 vCPUs, summing to 89 min.", "r²SCAN+U relaxation in a fixed cell, 9 runs (spin-polarised): from 31 s (24 atoms, 40 k-points, 6 steps) to 8.3 min (96 atoms, 4 k-points, cell with vacuum, 11 steps) on 16 vCPUs (AMD EPYC), summing to 28 min.", "r²SCAN+U single point with band energies, 4 runs (spin-polarised): from 19 s (24 atoms, 25 k-points, bands at 1 k-point) to 14 min (144 atoms, 9 k-points, bands at 14 k-points, cell with vacuum) on 16 vCPUs (AMD EPYC), summing to 24 min.", "HSE06 single point with band energies (24 atoms, 25 k-points, bands at 4 k-points, spin-polarised): 2.1 min on 16 vCPUs (AMD EPYC).", "PBEsol+U single point, 2 runs (24 atoms, 15 k-points, spin-polarised): 17 s each on 4 vCPUs (AMD EPYC).", "PBEsol+U search for the lowest filling of the orbitals (24 atoms, 15 k-points, spin-polarised, light settings): 85 s on 4 vCPUs (AMD EPYC).", "HSE06 single point with band energies (24 atoms, 25 k-points, bands at 5 k-points, spin-polarised): 8.0 min on 16 vCPUs (AMD EPYC).", "HSE06 single point, 2 runs (48 atoms, spin-polarised, cell with vacuum): 38 min (9 k-points) and 78 min (6 k-points) on 16 vCPUs.", "r²SCAN+U single point (72 atoms, 8 k-points, spin-polarised, cell with vacuum): 8.8 min on 16 vCPUs (AMD EPYC).", "r²SCAN+U single point (144 atoms, 4 k-points, spin-polarised, cell with vacuum): 12 min on 32 vCPUs (AMD EPYC).", "HSE06 single point, unfinished (96 atoms, 4 k-points, spin-polarised, cell with vacuum): 10 h on 32 vCPUs (AMD EPYC).", "Together these used 436 vCPU-hours.", "These runs were for 4 cuts of its faces together."]}}